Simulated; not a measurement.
{"step": "N2H4* + Cl* → NH2NH* + HCl*", "face": "Mo(111)", "about": "Part of a network of reactions for the thermal atomic layer deposition of Mo on itself. The slab was cut from the crystal at rev-vdW-DF2's lattice (a = 3.149 Å), and is 9.7 Å thick, with its lowest 50% of atoms held. In rev-vdW-DF2 its surface energy is 8% above that of the lowest face that was tried, (110). In rev-vdW-DF2's tests of this slab with Cl, CO and an adatom, a finer k-mesh than the energies' moved an energy of adsorption by up to 0.03 eV (1.5%), a wider cell (where the site was the same) by 0.010 eV (0.6%), and more held layers by 0.06 eV (3.7%), where the percentages are of those energies' mean size.", "method": "Plane-wave PAW DFT in our DFT code. rev-vdW-DF2 made the structures and vibrations, from starts that learned potentials proposed, and r²SCAN+rVV10, optB88-vdW and RPBE are single points on those structures. optB88-vdW is close kin to rev-vdW-DF2, so their agreement shows little, and RPBE has no dispersion, so it binds large fragments too weakly. A star marks what is adsorbed. Each fragment is alone in its cell on a clean face, where a film that grows is crowded and rough. Energies are electronic, with no zero-point energy unless they say so. The slab is Mo84, with its lowest 42 atoms held, in a cell of 1.20 nm² by 27.5 Å, with a dipole correction. Its k-mesh is 2×2 shifted for structures and 3×3 shifted for energies, which are extrapolated from a Gaussian smearing of 0.2 eV. Each energy had a search for lower electronic states. rev-vdW-DF2's also tested for a magnet, and the other methods have spin only where it found one. Wavenumbers are with the slab held still, so by the reduced mass the stretch of a bond to one of its atoms is too low, by up to about half where that atom is much the lighter. Reactants and products are each at their lowest found, and apart, from runs that aren't among those timed here. Atoms count as bonded within 1.22 times the sum of their covalent radii plus 0.1 Å, and hollows of different stacking aren't told apart.", "search": "The learned potential PET-MAD began 36 scans and 80 guesses with the bonds half made, and refined the lowest, which it also tried at 24 other places. Another learned potential climbed from 32 copies of the lowest tops. DFT tried 3 of the lowest paths, and a lower one may exist. Moves between sites and conformers are taken to be faster than the step. One calculator jumped between all these structures, which is the likely cause of any warning on its trajectory's energy.", "known_errors": ["Against 15 barriers of small molecules on Ru, Rh, Ir and NiAl, derived from measurements (three are those of functionals that match molecular beams, one of them RPBE), the mean absolute error was 0.41 eV (46% of the mean size) in rev-vdW-DF2, 0.50 (55%) in r²SCAN+rVV10, 0.35 (39%) in optB88-vdW and 0.16 (18%) in RPBE. On average rev-vdW-DF2 put the 7 from the gas 0.56 eV (77%) too low, the 5 splittings on the surface 0.29 eV (31%) too low and the 3 recombinations 0.28 eV (22%) too high. In rev-vdW-DF2, 29 differences between them of over 0.2 eV (0.87 on average) were 58% off, and 86% had the right sign. So rev-vdW-DF2 missed our pass mark (0.2 eV and 25%, with differences under 50% off and 85% right in sign). RPBE met it. Trends between faces are barely tested. No measured case had a halogen, a precursor or a large ligand, or was on Mo or a silicide.", "A random 162 steps were searched again on PET-MAD alone, about three times as hard and from another seed. In rev-vdW-DF2 its top was over 0.1 eV lower (about 14% of a typical barrier) in 24, and that much higher in 11. Only 10 of the lower ones were converged saddles that lead to the products, and those were at most 0.5 eV lower.", "As a test of the program alone, VASP made r²SCAN+rVV10 single points on the same structures for 1099 steps of smaller fragments without spin. Its barriers differed from our DFT code's by a mean 0.004 eV (0.6% of their mean size), and by at most 0.03."], "outcome": "The top is a saddle that was converged on DFT's forces, with a negative curvature along its mode. DFT relaxations from its two sides gave the structures before and after it. Those could stop at 0.05 eV/Å, so either may be a shelf and no true minimum.", "top_above_the_reactants_eV": {"rev-vdW-DF2": 1.34, "r²SCAN+rVV10": 1.46, "optB88-vdW": 1.34, "RPBE": 1.31, "range": "0.15 eV, 11% of their mean size (0.12 eV without RPBE)"}, "rates": {"about": "By transition-state theory, at kT/h over the highest in free energy of the top and the two sides, with no tunnelling, diffusion or count of equivalent paths. Where two fragments meet, a constant is per site, and is to be multiplied by both coverages. The adsorbate's atoms vibrate harmonically on a rigid slab, with imaginary modes and those under 50 cm⁻¹ raised to that, which understates the entropy of what is loosely bound.", "°C": [200, 300, 400], "forward": {"rev-vdW-DF2_zero_point_change_to_the_top_eV": -0.15, "rev-vdW-DF2_prefactor_over_the_top_at_300_°C_per_s": "1.2e+13", "log10_rate_constant_per_s": {"rev-vdW-DF2": [0.3, 2.6, 4.2], "r²SCAN+rVV10": [-1.0, 1.5, 3.3], "optB88-vdW": [0.4, 2.6, 4.3], "RPBE": [0.6, 2.9, 4.5], "range": [1.6, 1.4, 1.2], "range_without_RPBE": [1.4, 1.1, 1.0]}}}, "in_rev-vdW-DF2": {"apart": {"N2H4*": "N to 1 Mo (×2)", "Cl*": "Cl to 3 Mo", "NH2NH*": "N to 2 Mo; N to 1 Mo"}, "along_the_path": {"before": {"eV_against_the_top_on_the_structures_mesh": -1.27, "parting_N1–H3_Å": 1.04, "forming_H3–Cl7_Å": 2.34, "bonded": "N to 1 Mo (×2); Cl to 1 Mo"}, "top": {"eV_against_the_top_on_the_structures_mesh": 0.0, "parting_N1–H3_Å": 2.18, "forming_H3–Cl7_Å": 1.32, "bonded": "N to 2 Mo; N to 1 Mo; Cl to 1 Mo"}, "after": {"eV_against_the_top_on_the_structures_mesh": -0.09, "parting_N1–H3_Å": 3.21, "forming_H3–Cl7_Å": 1.32, "bonded": "N to 2 Mo; N to 1 Mo; Cl to 1 Mo"}}, "at_the_top": {"bonds_to_the_slab_Å": {"N1–Mo(s)": [2.19, 2.25], "N4–Mo(s)": [2.3], "Cl7–Mo(s)": [2.75]}, "own_bonds_Å": {"N1–H2": 1.03, "N1–N4": 1.49, "N4–H5": 1.03, "N4–H6": 1.03, "H3–Cl7": 1.32}, "bader_charge_e": -0.59, "bader_charges_e": {"N1": -0.85, "H2": 0.33, "H3": 0.29, "N4": -0.76, "H5": 0.35, "H6": 0.37, "Cl7": -0.34}, "work_function_eV": {"clean": 4.27, "with_it": 3.53}, "d_band_centre_of_the_bonded_atoms_when_clean_eV": -0.13, "largest_move_of_a_slab_atom_Å": 0.13, "wavenumbers_cm-1": "321i 33 91 101 113 200 283 312 357 409 468 627 819 1082 1135 1337 1512 2528 3209 3303 3330", "structure_Å": "N1 0.00 0.00 1.39; H2 -0.79 0.19 2.02; H3 0.86 1.41 2.81; N4 0.58 -1.31 1.79; H5 0.28 -1.55 2.75; H6 1.60 -1.19 1.79; Cl7 1.53 2.53 2.63; Mo(s) -0.67 -0.33 -0.67; Mo(s) 1.05 1.53 0.12; Mo(s) 0.23 -2.80 0.08"}}, "notes": ["HCl* has no energy, as it relaxed to Cl* + H*."], "doubts": ["Some of these results are doubtful; see the notes after them."], "notes_on_the_results": {"doubts": ["No minimum was found for HCl on this face, so the barrier leaves out the products. With HCl as a gas they lie 1.54 eV above the reactants in rev-vdW-DF2, and 0.20 eV above this top, so freeing it takes at least that much more."]}, "run_times": ["a search for a fragment's poses with the learned potential PET-MAD (90 atoms): 214 s on 16 vCPUs (Intel Xeon).", "a search for a step's saddles with the learned potential PET-MAD (91 atoms): 4,500 s on 16 vCPUs (Intel Xeon).", "rev-vdW-DF2 search for a saddle and its ends in our DFT code, with the learned potential PET-MAD choosing the steps, 3 runs (91 atoms): 780 to 3,626 s each on 16 vCPUs (AMD EPYC, Intel Xeon).", "rev-vdW-DF2 relaxation of a slab in our DFT code (84 atoms): 71 s on 16 vCPUs (Intel Xeon).", "rev-vdW-DF2 single point on a slab in our DFT code, with a search for lower electronic states, 3 runs (84 to 91 atoms): 73 to 731 s each on 16 vCPUs (AMD EPYC, Intel Xeon).", "r²SCAN+rVV10 single point on a slab in our DFT code, with a search for lower electronic states, 2 runs (84 to 91 atoms): 220 to 435 s each on 16 vCPUs (AMD EPYC, Intel Xeon).", "optB88-vdW single point on a slab in our DFT code, with a search for lower electronic states, 2 runs (84 to 91 atoms): 70 to 93 s each on 16 vCPUs (AMD EPYC).", "RPBE single point on a slab in our DFT code, with a search for lower electronic states, 2 runs (84 to 91 atoms): 72 to 80 s each on 16 vCPUs (AMD EPYC).", "searches for saddles and their ends with a learned potential, and not DFT (91 atoms): 50 s on one shared H100.", "rev-vdW-DF2 relaxation of a held top in our DFT code, with the learned potential PET-MAD choosing the steps, 2 runs (91 atoms): 233 to 539 s each on 16 vCPUs (AMD EPYC).", "rev-vdW-DF2 force constants of an adsorbate by finite differences in our DFT code, 2 runs (91 atoms): 321 to 511 s each on 16 vCPUs (AMD EPYC)."]}